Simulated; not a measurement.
{"material": "amorphous Ti₄₈Zr₂₉Si₂₃ oxide", "nominal_atomic_percent": {"O": 66.67, "Si": 7.67, "Ti": 16.0, "Zr": 9.67}, "how_its_cells_were_made": "The learned potential PET-MAD-S 1.6 cooled 6 melts of about 100 atoms (starting temperature 3200 to 4200 K) at 71 to 93 K/ps, with its pressure corrected to DFT's, to 45% of their starting temperature, and then to 300 K in a few ps. VASP, in r²SCAN+rVV10 without spin, then relaxed each glass's atoms and volume at 0 K. Springs kept the hot anions from pairing. So fast a quench leaves more disorder than a real glass has, and the composition may really crystallise or unmix.", "cells": 6, "density": {"method": "The volume that VASP's r²SCAN+rVV10 gave after the learned potential's quench.", "known_error": "It was 4% from the measured density (root mean square) in 45 oxide glasses and dense films.", "g_per_cm3": 3.86}, "thermal_conductivity": {"method": "Calculated by the harmonic theory of Allen and Feldman, in r²SCAN+rVV10 without spin, by our plane-wave PAW DFT code. That relaxed each cell's atoms again at its volume, to 0.003 eV/Å, and found its force constants by perturbation theory, at 500 eV and Γ. They were interpolated to 4×4×4 wavevectors, with the long-ranged forces of the Born charges. A mode's diffusivity sums its couplings to the others by the heat flux, and we gave that sum's delta function a Gaussian's standard deviation of 1.2 to 1.3 meV, which is four spacings of the lower half of the modes. The modes have Bose–Einstein statistics, and the structure is frozen at every temperature. Anharmonicity, the long free paths of sound waves, any electrons' heat and a film's interfaces are left out.", "known_error": "It usually reads low, and it failed its check on films. For about 55 bulk oxide glasses at room temperature, it gave a median 0.8 of the measured value, and 0.65 to 1.1 for eight in ten. About a quarter of those were measured as diffusivities, which we multiplied by our own heat capacities. For 19 oxide and nitride films the median was 0.8 too, but that range was 0.5 to 1.6, and it predicted the changes between one laboratory's films no better than assuming none. In–Zn and In–Ga–Zn oxides read 0.45 to 0.75, and no oxide of Hf or Zr could be checked. Other temperatures are nearly unchecked, and the cold values can be much lower still, as Si₃N₄'s was at 100 K.", "numerical_tests": "In tests on three to fourteen oxide cells each, other k-points, a higher cutoff or HSE06 moved the value at 300 K by under 2%. Twice the atoms moved Al₂O₃'s by 2%, and SiO₂'s by −1 ± 8%. VASP's force constants, with our own sum, agreed within 3% in two cells.", "cautions": ["Some of these results are doubtful; see the notes after them."], "at_300_k_w_per_m_k": 0.941, "its_standard_error_over_the_cells": 0.01, "by_cell_at_300_k_w_per_m_k": {"1": 0.908, "2": 0.934, "3": 0.969, "4": 0.918, "5": 0.982, "6": 0.937}, "thermal_diffusivity_at_300_k_mm2_per_s": 0.408, "by_temperature_w_per_m_k": {"100 K": 0.447, "150 K": 0.635, "200 K": 0.77, "250 K": 0.869, "300 K": 0.941, "400 K": 1.04, "500 K": 1.09, "600 K": 1.13}, "notes_on_the_results": {"cautions": ["In cell 4, some interpolated modes away from Γ are imaginary, and are left out."]}}, "minimum_thermal_conductivity": {"method": "Cahill and Pohl's formula, for comparison, with the speeds of sound from Voigt's averages of VASP's r²SCAN+rVV10 elastic constants. For those a learned potential proposed how the ions follow a strain.", "known_error": "For about 75 oxides and nitrides, the value at 300 K was a median 1.0 times the measured one, and 0.7 to 1.6 for eight in ten. Such cells' Young's moduli average about a fifth under the measured ones, so the speeds are probably a tenth low.", "longitudinal_and_transverse_speeds_km_per_s": [5.68, 3.14], "at_300_k_w_per_m_k": 1.1, "at_high_temperature_w_per_m_k": 1.2}, "thermodynamics": {"method": "Our harmonic sums over the same r²SCAN+rVV10 modes of our DFT code, at constant volume.", "known_error": "They weren't checked against measurements. They leave out anharmonicity, expansion, the glass transition and the configurational entropy.", "heat_capacity_j_per_g_k": {"100 K": 0.223, "150 K": 0.353, "200 K": 0.456, "250 K": 0.536, "300 K": 0.598, "400 K": 0.681, "500 K": 0.731, "600 K": 0.763}, "vibrational_entropy_at_300_k_j_per_k_and_mole_of_atoms": 17.1, "zero_point_energy_mev_per_atom": 79.8}, "vibrations": {"method": "Our sums over the same harmonic r²SCAN+rVV10 modes and Allen–Feldman diffusivities of our DFT code, with the cells pooled. A participation ratio is 1 where all atoms share a mode's energy equally.", "known_error": "They weren't checked against measurements. In four cells of various glasses, VASP's wavenumbers agreed within about 5 cm⁻¹ (root mean square). So small a cell describes the lowest band poorly, and overstates a localised mode's participation ratio.", "columns": ["per cent of the modes", "their mean diffusivity in mm²/s", "per cent of the conductivity at 300 K", "their mean participation ratio at Γ", "per cent of the infrared intensity at Γ, by the Born charges of every cell"], "by_wavenumber_per_cm": {"0 to 100": [5.9, 0.773, 15.6, 0.33, 0.5], "100 to 200": [15.7, 0.52, 27.4, 0.41, 3.1], "200 to 300": [16.8, 0.406, 21.2, 0.45, 9.6], "300 to 400": [14.6, 0.333, 13.6, 0.43, 16.8], "400 to 500": [12.8, 0.286, 8.9, 0.38, 16.0], "500 to 600": [10.2, 0.274, 5.6, 0.33, 14.9], "600 to 700": [7.1, 0.304, 3.6, 0.28, 10.8], "700 to 800": [5.2, 0.298, 2.1, 0.23, 8.0], "800 to 900": [4.3, 0.252, 1.1, 0.16, 7.1], "900 to 1000": [4.2, 0.205, 0.7, 0.12, 7.3], "1000 to 1100": [2.6, 0.199, 0.3, 0.09, 4.7], "1100 to 1200": [0.6, 0.094, 0.0, 0.03, 1.0], "1200 to 1300": [0.1, 0.022, 0.0, 0.02, 0.1]}}, "dielectric_response": {"method": "Perturbation theory in r²SCAN+rVV10 by our DFT code, on a shifted 2×2×2 mesh, with the ions' part from the harmonic modes at Γ. One soft mode can dominate that part in a cell, so these are medians over every cell.", "known_error": "These weren't themselves checked against measurements. In 356 oxide cells both constants were a median 2% above those of a method in VASP, whose static constant erred by about 25% against measured oxides. That one was 1.6 to 1.8 times too high for five of nine films with much La or Zr, and only 0.4 to 0.6 of the four highest measured constants, those of Nb₂O₅, SrTa₂O₆, LaLuO₃ and a bismuth borate.", "electronic_dielectric_constant": 4.16, "static_dielectric_constant": 17.4, "mean_born_charges_e": {"O": -2.32, "Si": 3.8, "Ti": 4.71, "Zr": 5.24}}, "run_times": ["r²SCAN+rVV10 relaxation, perturbation theory with a field and Allen–Feldman sums in our DFT code, 6 runs (99 to 102 atoms): 471 to 570 s each on 16 vCPUs (AMD EPYC)."]}